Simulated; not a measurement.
{"formula": "Ba3Fe2RuO9", "space_group": "P-3m1", "property": "plasma frequency and Fermi velocity", "method": {"name": "r²SCAN+U (U = 2.5 eV on Fe)", "program": "The DFT code and BoltzTraP2 26.3.1", "known_error": "In our tests on 28 metals, its plasma frequencies missed the measured ones by 13% in the median and were mostly too high, most of all in the magnets Fe and FeSn, at 1.7 and 2.6 times the measured."}, "notes": ["BoltzTraP2 interpolated the bands from 336 irreducible k-points. The sums over the Fermi surface are at 300 K, without spin–orbit coupling. The plasma frequency is Drude's, unscreened. All electrons are taken to have one mean free path λ, which isn't calculated. Correlations that make electrons heavier are left out.", "These figures depend on the U, and this method can leave a real Mott insulator metallic.", "These are the figures of the magnetic order that is given, and can change much with that order.", "The remaining notes are on the crystal's structure and ground state.", "r²SCAN+U can choose the wrong magnetic order, or give one to a crystal that really has none."], "caution": "The crystal's structure or ground state is in some doubt; see the notes after the results.", "structure": {"cell": {"a": 5.685, "c": 6.991}, "sites": [["Ba", "1a", 0, 0, 0], ["Ba", "2d", "1/3", "2/3", 0.3329], ["Fe", "2d", "1/3", "2/3", 0.8529], ["Ru", "1b", 0, 0, 0.5], ["O", "3e", 0.5, 0, 0], ["O", "6i", 0.1609, 0.8391, 0.6587]], "relaxed_in": "r²SCAN+U (U = 2.5 eV on Fe)", "starting_structure": "a calculated one from the Alexandria database"}, "values": {"plasma_frequency_eV": 0.96, "rms_fermi_velocity_1e5_m_per_s": 1.01, "resistivity_times_mean_free_path_1e-16_ohm_m2": 56.9, "lowest_plasma_frequency_eV": 0.84, "highest_plasma_frequency_eV": 1.01, "resistivity_times_mean_free_path_along_best_axis_1e-16_ohm_m2": 52.4, "resistivity_times_mean_free_path_along_worst_axis_1e-16_ohm_m2": 68.5, "spin_polarisation_of_current_percent": 100}, "ground_state": {"method": "r²SCAN+U", "program": "dft", "energy_above_hull_meV_per_atom": 7, "magnetic_order": "ferrimagnetic"}, "notes_on_the_results": {"notes": ["The plasma frequency is 1.01 eV in the ab plane and 0.84 along c, with a root mean square of 0.96.", "The resistivity times λ is 52.4 × 10⁻¹⁶ Ω m² in the ab plane and 68.5 along c, with a harmonic mean of 56.9.", "The mean plasma frequency is 0.96 eV for the majority spin and 0.00 eV for the minority spin, which add in squares. In these sums the two spins have 0.45 and 0.00 states per eV and atom. With one relaxation time, the current's spin polarisation is 100%, in favour of the majority spin.", "The remaining notes are on the crystal's structure and ground state.", "The crystal lies 7 meV per atom above another structure of this formula, one built by analogy with a form of Ba₃Fe₂WO₉, in space group P6_3mc.", "In its magnetic order, a distortion shifts atoms by up to 0.01 Å, which is averaged out in the structure that is given.", "The ground state's Fermi level lies about 0.2 eV below a gap of about 0.6 eV, with 1 hole between them for every 15 atoms.", "The crystal comes out as a metal with its U, which suits insulators: a U favours moments, and an order of charges or orbitals that would open a gap can be missed.", "The ground state leaves out spin–orbit coupling, which is strong on Ru, and can change or remove the moments, and with them the order and any gap."]}, "run_times": {"this_property": ["r²SCAN+U single point with band energies, 5 runs (15 atoms, 486 k-points, spin-polarised): from 34 s (bands at 55 k-points) to 1.7 min (bands at 320 k-points) on 16 vCPUs (AMD EPYC), summing to 5.5 min.", "BoltzTraP2, band interpolation and Boltzmann transport, 3 runs (15 atoms, 3 bands): from 2 s (55 irreducible k-points) to 2 s (336 irreducible k-points) on 4 vCPUs (Intel Xeon), summing to 6 s.", "Together these used 89 vCPU-minutes."]}}